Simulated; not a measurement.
{"formula": "Sc6IrSb2", "space_group": "P-62m", "property": "surface energy and work function", "of": {"face": "(1 1 -2 0)", "terminations": ["2 Sc, with IrSb2 at 0.92 Å beneath it as cut", "Sc, with 2 Sc at 0.33 Å beneath it as cut"]}, "method": {"name": "r²SCAN on a slab", "program": "dft", "known_error": "In our r²SCAN tests on four faces of Fe and Ni, work functions were 0.25 to 1.0 eV too low, and Fe's mean surface energy matched measurement; other magnets' are untested."}, "notes": ["The slab was started in the crystal's magnetic order, and no other was tried at the face.", "The surface stress is rough: in our test on one face of a metal, it went from 0.8 to 1.9 N/m with the mesh and the thickness.", "The moments are sizes, for each element's outermost atoms, however deep those lie. Each is within a sphere whose radius is about 0.4 of its atom's shortest bond, so a change in that bond at the face changes the value by that alone.", "The cut breaks 19.0 Sc–Sc (3.29 to 3.45 Å), 15.2 Sc–Sb (2.99 to 3.08 Å) and 1.9 Sc–Ir (3.02 Å) bonds per nm², for the two new faces together.", "The slab's two sides differ, so its energy and stress are their means, and any pair of numbers is in the order of the terminations.", "The slab is bare and stoichiometric. A learned potential (PET-OMat) chose its cut and starting positions, from which r²SCAN relaxed it, with its middle held. A reconstruction may have been missed, and no other thickness was tried.", "The values leave out spin–orbit coupling."], "caution": "The crystal's structure or ground state is in some doubt; see the notes after the results.", "structure": {"cell": {"a": 7.682, "c": 3.946}, "sites": [["Sc", "3f", 0.3928, 0, 0], ["Sc", "3g", 0.7611, 0, 0.5], ["Ir", "1a", 0, 0, 0], ["Sb", "2d", "1/3", "2/3", 0.5]], "relaxed_in": "r²SCAN", "starting_structure": "a calculated one, made by putting other elements into a structure from the Materials Project or the Crystallography Open Database and relaxing it with the learned potential PET-OMat", "slab": {"atoms": 27, "thickness_A": 11.5, "surface_cell": {"a": 3.95, "b": 13.31, "gamma": 90.0}}}, "values": {"mean_surface_energy_J_per_m2": 1.08, "work_function_eV": [3.26, 3.12], "mean_tensile_surface_stress_averaged_over_directions_N_per_m": 0.8, "outer_atoms_move_out_from_slab_middle_A": [{"Sc": 0.0}, {"Sc": 0.14}], "moment_within_spheres_of_topmost_atoms_μB": [{"Sc": 0.07}, {"Sc": 0.24}], "their_moment_within_spheres_in_the_crystal_μB": [{"Sc": 0.22}, {"Sc": 0.22}]}, "ground_state": {"method": "r²SCAN", "program": "dft", "energy_above_hull_meV_per_atom": 5, "magnetic_order": "ferromagnetic", "kind_of_order_is_decided_in_this_method": false}, "notes_on_the_results": {"notes": ["The remaining notes are on the crystal's structure and ground state.", "The magnetic order is undecided, since the lowest states are too close to rank with confidence. DFT often gives a metal weak moments that the real one lacks, so this one's may not be real."]}, "run_times": {"this_property": ["The learned potential PET-OMat, first guess at the structure, which DFT may not use (9 atoms): 10 s on 4 vCPUs (AMD EPYC).", "The learned potential PET-OMat, screening and relaxations of candidate slabs, 3 runs (at most 96 atoms): from 31 s (1 face) to 4.3 min (10 faces) on 16 vCPUs (AMD EPYC), summing to 5.9 min.", "r²SCAN relaxation in a fixed cell, 4 runs (spin-polarised, cell with vacuum): from 1.8 min (18 atoms, 50 k-points, 6 steps) to 8.9 min (27 atoms, 25 k-points, 7 steps) on 16 vCPUs (Intel Xeon), summing to 23 min.", "r²SCAN single point, 6 runs (spin-polarised): from 53 s (9 atoms, 1,088 k-points) to 5.0 min (27 atoms, 64 k-points, cell with vacuum) on 16 vCPUs (Intel Xeon), summing to 17 min.", "Together these used 12 vCPU-hours.", "These runs were for 3 cuts of its faces together."]}}